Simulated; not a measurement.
{"formula": "CaMg3SiN4", "space_group": "I4_1/a", "property": "point defect", "of": {"defect": "C on N's site", "site": ["N", "16f", 0.0539, 0.4289, 0.699]}, "method": {"name": "HSE06 supercell at one k-point, with the atoms held where r²SCAN left them after a search in PBEsol, and corrected for its size", "program": "VASP 6.6.1, with our DFT code for the band gap and the permittivities, and pydefect 0.10.1 for the correction"}, "notes": ["Each charge's spin was chosen at a k-point that splits degenerate levels, and in PBEsol unless another came close there, so a higher one may be the true one. Only the nearest neighbours are listed, so longer bonds may be left out.", "The remaining notes are on the crystal's structure and ground state.", "The gap in r²SCAN is typically 20 to 30% too narrow, by our tests."], "caution": "Some of these results are doubtful; see the notes after them.", "structure": {"origin_choice": 2, "cell": {"a": 11.376, "c": 13.413}, "sites": [["Ca", "16f", 0.2255, 0.0148, 0.4037], ["Mg", "16f", 0.0067, 0.3841, 0.3221], ["Mg", "16f", 0.0155, 0.0886, 0.0605], ["Mg", "16f", 0.0294, 0.094, 0.5612], ["Si", "16f", 0.0399, 0.0693, 0.8032], ["N", "16f", 0.0398, 0.3992, 0.9137], ["N", "16f", 0.0539, 0.4289, 0.699], ["N", "16f", 0.0877, 0.4226, 0.1843], ["N", "16f", 0.0992, 0.42, 0.4537]], "relaxed_in": "r²SCAN", "starting_structure": "a measured one from the Crystallography Open Database"}, "values": {"host_band_gap_eV": 3.7, "stable_charges": [1, 0, -1], "transition_levels": [{"charges": "+1/0", "above_valence_band_eV": 0.82, "below_conduction_band_eV": 2.88}, {"charges": "0/-1", "above_valence_band_eV": 1.52, "below_conduction_band_eV": 2.18}]}, "ground_state": {"method": "r²SCAN", "program": "our DFT code", "energy_above_hull_meV_per_atom": 0, "magnetic_order": "none"}, "notes_on_the_results": {"notes": ["Charges from +1 to −1 were calculated, in a supercell of 72 atoms whose images lie 10.5 Å apart. There, at one mean-value k-point, away from Γ, VASP relaxed eleven defect structures with PBEsol, and then, with r²SCAN, the best at each charge that the defect held. A relaxation stops, often at its first step in the second functional, once it is predicted to gain under 4 meV more in the first or 8 meV in the second, and that gain is counted. One that runs out of steps may have up to 50 meV left. The size correction (after Kumagai and Oba) uses a static permittivity of 12.6 to 15.0 by axis. Of three sites it is on the one that is lowest at a charge of −1, by 0.19 and 0.20 eV in PBEsol. Its other charges were started only there, and on another site its levels may differ. Of the four sites that N has, only three were calculated.", "VASP then ran HSE06 on three of the defect's structures and on the perfect cell, with the atoms held. Those are the states that were stable in r²SCAN or might become so, and the hybrid hasn't tested any other charge. The valence-band top is the perfect cell's highest level, moved by r²SCAN's step from its k-point to the true top, and the gap of 3.7 eV is HSE06's by our DFT code.", "As the Fermi level rises through the gap, the defect's charge goes from +1 to 0, then −1. (+1/0) lies 0.82 eV above the valence-band top and 2.88 eV below the conduction-band bottom. (0/−1) lies 1.52 eV above the valence-band top and 2.18 eV below the conduction-band bottom.", "Counting from the valence-band top, the study from r²SCAN's energies, in the same gap, has (+1/0) at 0.95 eV; (0/−1) at 1.66 eV.", "At a charge of −1, it has 1 Si at 1.81 Å, 3 Mg at 2.09 to 2.22 Å and 1 Ca at 2.52 Å, where N had 1 Si at 1.76 Å, 3 Mg at 2.06 to 2.25 Å and 1 Ca at 2.58 Å. At a charge of 0, with one unpaired electron and 58% of the atoms' spin on one C, it has 1 Si at 1.84 Å, 3 Mg at 2.13 to 2.29 Å and 1 Ca at 2.61 Å, where N had 1 Si at 1.76 Å, 3 Mg at 2.06 to 2.25 Å and 1 Ca at 2.58 Å. At a charge of +1, with two unpaired electrons and 58% of the atoms' spin on one C, it has 1 Si at 1.86 Å, 3 Mg at 2.17 to 2.44 Å and 1 Ca at 2.77 Å, where N had 1 Si at 1.76 Å, 3 Mg at 2.06 to 2.25 Å and 1 Ca at 2.58 Å.", "HSE06 often makes so wide a gap too narrow, by a few tenths of an eV or, in the widest, by over 2 eV, so levels may lie further from one edge or both than is given, and one just inside the true gap may be missed."], "on_the_method": {"known_error": "Only two deep acceptors' levels were checked, which were 0.06 and 0.13 eV deeper than measured."}}, "run_times": {"this_property": ["Our DFT code, r²SCAN single point (72 atoms, 16 k-points): 9 s on 16 vCPUs (AMD EPYC).", "Our DFT code, HSE06 single point with band energies (72 atoms, 2×2×2 k-mesh, bands at 1 k-point): 2.9 min on 32 vCPUs (AMD EPYC).", "Our DFT code, r²SCAN single point with band energies (72 atoms, 3×3×3 k-mesh, bands at 4 k-points): 15 s on 16 vCPUs (AMD EPYC).", "Our DFT code, r²SCAN DFPT Γ-point phonons, permittivity and Born charges with their ground state (72 atoms, 16 k-points, further k-points of its own for the field's response): 6.1 min on 16 vCPUs (AMD EPYC).", "pydefect, finite-size charge corrections, 13 runs: 2 s each on 4 vCPUs, summing to 26 s.", "Its runs, timed or not, include those on the perfect crystal, and the semilocal search for the defect's structures."]}}